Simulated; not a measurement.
{"molecule": "HfCl3(O2CH)", "what": "How trichloro(formato)hafnium ionises, takes up an electron and breaks into ions, in the gas", "formula": "CHCl3HfO2", "ligands": {"O2CH": "formato"}, "about": "Each species is calculated as one molecule in vacuum, in its lowest form found. Molecules are chosen to fill series, and some have never been made.", "series": ["The ions of MCl3(O2CH), in the gas", "The ions of HfCl3X, in the gas", "Ions by the loss of Cl from MCl3(O2CH), in the gas", "Ions by the loss of Cl from HfCl3X, in the gas", "Ions by the loss of O2CH from MCl3(O2CH), in the gas", "Ions by the loss of X from HfCl3X, in the gas"], "method": {"program": "PySCF 2.15.1, with density fitting. Our own code converges most of its orbitals, by direct minimisation, moves the atoms, and does some of its sums in a faster order.", "structures": "Relaxed in ωB97X-D3(BJ) and def2-TZVP (def2-SVP on C and H past 12 atoms), with core potentials beyond Kr, and with diffuse s and p functions for an anion. Differences of its forces gave the harmonic vibrations. Hirshfeld's charges and spins rest on spherical, spin-restricted Hartree–Fock atoms in their ground configurations, with fractional fillings.", "search": "A neutral's shapes, conformers and spins were searched with the learned potential OrbMol-v2, and then with DFT. Each ion was relaxed in its likely spins, first in def2-SVP, from the neutral's structure, from forms that the potential proposed and, with up to 8 atoms, from stretched and bent ones. It's the lowest form that any start reached, even if its bonds changed. Other isomers weren't searched for, and may lie lower. For HfCl3(O2CH)⁺, a low form with other bonds that the search had passed over was then tried in ωB97M-V. Whatever its spin, such a further form is given only if, with the shared terms, it's over 0.05 eV below the first in ωB97M-V, and below it in another functional too.", "energies": "Differences of single points on those structures, with all electrons and scalar relativity (X2C), in x2c-TZVPPall with diffuse s, p and d functions (on H, x2c-TZVPall with a diffuse s). Each electronic state is the lowest found in ωB97X-D3(BJ), and the other methods start from it. Open shells are unrestricted, and so is a singlet where that was found to lower it. The main method is ωB97M-V, whose VV10 term is added after convergence, and B2GP-PLYP is a double hybrid. Each species has the spin that is lowest in ωB97M-V, unless all three other functionals put another lower. PBE0, and r²SCAN more so, tend to spread a hole or an extra electron too widely, which makes such ions too stable. An anion counts only if it holds its electron, in ωB97M-V and at its own structure, since the energy of one that doesn't depends on the basis.", "CCSD(T)": "On BHandHLYP's determinant of the same state, in x2c-QZVPPall with diffuse s to f functions (on H, x2c-TZVPPall with diffuse s and p). The empty orbitals are cut to the natural ones with fillings over about 10⁻⁴, and MP2 adds the rest. The valence is correlated, with the outer core of groups 1 to 12 and the filled d shell of groups 13 and 14. It isn't extrapolated to a complete basis.", "shared_terms": "Every method's value includes the same spin–orbit shift, from two-component X2C with Boettger's screening, in a split-valence basis, with 30% exact and 70% non-collinear Slater exchange, whose spin part is scaled where a transition metal's spin would otherwise change. In tests that scaling itself lowered a state by up to 0.14 eV (2% of an ionisation energy), and which states had it isn't recorded. The shift can also miss much of a degenerate level's lowering, which matters most in small radicals of heavy metals. Adiabatic values and thresholds are for 0 K, with the same unscaled zero-point energies. Vertical ones have none. An affinity is positive where the anion lies below the neutral.", "neutrals_whose_search_was_refined_in_PBE0-D3(BJ)_in_dft": ["HfCl3(O2CH)", "HfCl3", "O2CH"]}, "checks_against_measurements": ["On 24 measured vertical ionisation energies of transition metals' compounds (d⁰ and d¹⁰ halides and oxides, metallocenes and two carbonyls), ωB97M-V is off by a mean of 0.22 eV (2.3%), which passes the limit of 5% that was set beforehand, as do its trends. It had no case like this one, so this counts as unchecked.", "On 23 measured adiabatic ionisation energies of transition metals' compounds (small oxides, carbonyls, Cp compounds and three monofluorides), ωB97M-V is off by a mean of 0.22 eV (2.9%), which passes the limit of 5% that was set beforehand, as do its trends. It had no case like this one, so this counts as unchecked.", "On 36 measured adiabatic electron affinities of transition metals' compounds (mostly oxides and carbonyls, with only two halides), ωB97M-V is off by a mean of 0.20 eV (9.8%), which passes the limit of 12% that was set beforehand, as do its trends. It had no case like this one, so this counts as unchecked.", "On 14 measured vertical detachment energies (two thirds of them of metal halides' closed-shell anions), ωB97M-V is off by a mean of 0.13 eV (2.7%), but that is too few to judge. It gave no value for 1 more. Its mean signed error is -2.0%, and its largest is 0.22 eV. Its differences between related molecules are 17% off, and 5 of the 5 that are clearly not zero have the right sign. The other methods' mean errors are PBE0-D3(BJ) 11.1% on 14, r²SCAN-D4 15.0% on 14, B2GP-PLYP-D3(BJ) 5.4% on 14, CCSD(T) 1.2% on 14.", "On 16 measured thresholds of dissociative ionisation (of halomethanes, three hydrides and three carbonyls), ωB97M-V is off by a mean of 0.25 eV (2.1%), which passes the limit of 3% that was set beforehand, as do its trends. It had no case like this one, so this counts as unchecked.", "Vertical affinities and the other thresholds have no check of their own."], "check_of_the_search": "120 of these molecules, of up to 25 atoms, were drawn at random and calculated again from other starts, with twice the search. Of 63 main-group ones, 59 kept their ionisation energies and adiabatic affinity within 0.05 eV (about 0.5% of an ionisation energy), and in 1 a value changed by over 0.2 eV or only one search found the ion. Of 57 with a transition metal, 54 kept their ionisation energies and adiabatic affinity within 0.05 eV (about 0.5% of an ionisation energy), and in none a value changed by over 0.2 eV or only one search found the ion.", "check_in_a_second_code": "Psi4 1.11 repeated ωB97M-V's single points for 56 small molecules drawn at random, from its own first guess and with no search for the electronic state. Of 99 adiabatic ionisation energies and affinities, 88 agree within 0.02 eV (about 0.2% of an ionisation energy, or 1% of an affinity), and 9 differ by over 0.1 eV. In 8 of those Psi4's total energies are the higher, as they would be if it stopped in a higher state. The median difference is 0.3 meV. ", "ionisation": {"vertical_ionisation_energy": {"eV": {"ωB97M-V": 11.54, "PBE0-D3(BJ)": 11.12, "r²SCAN-D4": 10.85, "B2GP-PLYP-D3(BJ)": 11.53, "CCSD(T)": 11.62}, "agreement": "They agree on its sign, and span 0.77 eV (7% of ωB97M-V's).", "of_which_eV": {"spin–orbit": -0.01}}, "adiabatic_ionisation_energy": {"eV": {"ωB97M-V": 10.6, "PBE0-D3(BJ)": 10.41, "r²SCAN-D4": 10.4, "B2GP-PLYP-D3(BJ)": 10.6, "CCSD(T)": 10.71}, "agreement": "They agree on its sign, and span 0.31 eV (3% of ωB97M-V's).", "of_which_eV": {"zero-point": 0.0, "spin–orbit": -0.01}}, "the_ion's_relaxation_from_the_neutral's_structure_in_ωB97M-V_eV": -0.94, "the_orbital_that_is_emptied_in_ωB97M-V": {"percent_on": {"Cl 3p": 99}, "rms_radius_Å": 2.3, "without_that_electron_it_is_a": "doublet"}}, "attachment": {"vertical_electron_affinity": {"eV": {"ωB97M-V": 0.56, "PBE0-D3(BJ)": 0.69, "r²SCAN-D4": 0.72, "B2GP-PLYP-D3(BJ)": 0.46, "CCSD(T)": 0.48}, "agreement": "They agree on its sign, and span 0.26 eV (46% of ωB97M-V's).", "of_which_eV": {"spin–orbit": 0.02}}, "adiabatic_electron_affinity": {"eV": {"ωB97M-V": 1.03, "PBE0-D3(BJ)": 0.97, "r²SCAN-D4": 0.99, "B2GP-PLYP-D3(BJ)": 0.95, "CCSD(T)": 1.02}, "agreement": "They agree on its sign, and span 0.08 eV (8% of ωB97M-V's).", "of_which_eV": {"zero-point": 0.03, "spin–orbit": -0.02}}, "anion's_vertical_detachment_energy": {"eV": {"ωB97M-V": 2.51, "PBE0-D3(BJ)": 2.49, "r²SCAN-D4": 2.53, "B2GP-PLYP-D3(BJ)": 2.46, "CCSD(T)": 2.48}, "agreement": "They agree on its sign, and span 0.07 eV (3% of ωB97M-V's).", "of_which_eV": {"spin–orbit": 0.01}}, "the_ion's_relaxation_from_the_neutral's_structure_in_ωB97M-V_eV": -0.48, "the_extra_electron's_orbital_in_the_relaxed_anion_in_ωB97M-V": {"percent_on": {"Hf 5d": 69, "Hf 6s": 20, "beyond the free atoms' filled and partly filled shells": 8}, "rms_radius_Å": 1.6, "without_that_electron_it_is_a": "singlet"}}, "breaking": {"a_threshold_is": "The least energy that an electron has to bring, for two parts at rest in their lowest forms. An ion can appear later than that, since no barrier or rate of breaking is calculated, and attachment happens only at the molecule's resonances, which aren't calculated either. A negative threshold means that the step gives out energy. To break a bond into neutrals or an ion pair, an electron usually has to excite the molecule first, which can take several eV more than the energy given. Only the breaks that are listed were calculated, and another, such as one within a ligand or the loss of H2 or HX, may need less.", "breaks": [{"parts": [{"species": "HfCl2(O2CH)", "name": "dichloro(formato)hafnium", "spins": {"HfCl2(O2CH)": "doublet", "HfCl2(O2CH)⁺": "singlet", "HfCl2(O2CH)⁻": "singlet"}, "in_ωB97M-V_eV": {"adiabatic ionisation energy": 6.66, "adiabatic electron affinity": 1.19}}, {"species": "Cl", "name": "chlorine atom", "spins": {"Cl": "doublet", "Cl⁺": "triplet", "Cl⁻": "singlet"}, "in_ωB97M-V_eV": {"adiabatic ionisation energy": 12.99, "adiabatic electron affinity": 3.59}}], "thresholds": [{"bond dissociation energy at 0 K": "HfCl3(O2CH) → HfCl2(O2CH) + Cl", "eV": {"ωB97M-V": 5.18, "PBE0-D3(BJ)": 5.13, "r²SCAN-D4": 5.2, "B2GP-PLYP-D3(BJ)": 5.24, "CCSD(T)": 5.19}, "agreement": "They agree on its sign, and span 0.11 eV (2% of ωB97M-V's).", "of_which_eV": {"zero-point": -0.05, "spin–orbit": -0.04}}, {"dissociative ionisation": "e⁻ + HfCl3(O2CH) → HfCl2(O2CH)⁺ + Cl + 2 e⁻", "eV": {"ωB97M-V": 11.84, "PBE0-D3(BJ)": 11.78, "r²SCAN-D4": 11.87, "B2GP-PLYP-D3(BJ)": 11.86, "CCSD(T)": 11.86}, "agreement": "They agree on its sign, and span 0.09 eV (1% of ωB97M-V's).", "of_which_eV": {"zero-point": -0.02, "spin–orbit": -0.05}, "dissociation_energy_of_HfCl3(O2CH)⁺_into_these_in_ωB97M-V_eV": 1.24}, {"dissociative ionisation": "e⁻ + HfCl3(O2CH) → HfCl2(O2CH) + Cl⁺ + 2 e⁻", "eV": {"ωB97M-V": 18.17, "PBE0-D3(BJ)": 18.1, "r²SCAN-D4": 18.23, "B2GP-PLYP-D3(BJ)": 18.12, "CCSD(T)": 18.09}, "agreement": "They agree on its sign, and span 0.14 eV (1% of ωB97M-V's).", "of_which_eV": {"zero-point": -0.05, "spin–orbit": -0.01}, "dissociation_energy_of_HfCl3(O2CH)⁺_into_these_in_ωB97M-V_eV": 7.56}, {"dissociative attachment": "e⁻ + HfCl3(O2CH) → HfCl2(O2CH)⁻ + Cl", "eV": {"ωB97M-V": 3.99, "PBE0-D3(BJ)": 4.08, "r²SCAN-D4": 4.2, "B2GP-PLYP-D3(BJ)": 4.02, "CCSD(T)": 3.84}, "agreement": "They agree on its sign, and span 0.36 eV (9% of ωB97M-V's).", "of_which_eV": {"zero-point": -0.07, "spin–orbit": -0.04}, "dissociation_energy_of_HfCl3(O2CH)⁻_into_these_in_ωB97M-V_eV": 5.02}, {"dissociative attachment": "e⁻ + HfCl3(O2CH) → HfCl2(O2CH) + Cl⁻", "eV": {"ωB97M-V": 1.59, "PBE0-D3(BJ)": 1.61, "r²SCAN-D4": 1.63, "B2GP-PLYP-D3(BJ)": 1.73, "CCSD(T)": 1.66}, "agreement": "They agree on its sign, and span 0.14 eV (9% of ωB97M-V's).", "of_which_eV": {"zero-point": -0.05, "spin–orbit": 0.0}, "dissociation_energy_of_HfCl3(O2CH)⁻_into_these_in_ωB97M-V_eV": 2.62}, {"ion pair": "e⁻ + HfCl3(O2CH) → HfCl2(O2CH)⁺ + Cl⁻ + e⁻", "eV": {"ωB97M-V": 8.25, "PBE0-D3(BJ)": 8.26, "r²SCAN-D4": 8.3, "B2GP-PLYP-D3(BJ)": 8.35, "CCSD(T)": 8.34}, "agreement": "They agree on its sign, and span 0.10 eV (1% of ωB97M-V's).", "of_which_eV": {"zero-point": -0.02, "spin–orbit": -0.01}}]}, {"parts": [{"species": "HfCl3", "name": "hafnium trichloride", "spins": {"HfCl3": "doublet", "HfCl3⁺": "singlet", "HfCl3⁻": "singlet"}, "in_ωB97M-V_eV": {"adiabatic ionisation energy": 7.78, "adiabatic electron affinity": 1.34}}, {"species": "O2CH", "name": "the neutral radical of the formato ligand", "spins": {"O2CH": "doublet", "O2CH⁺": "singlet", "O2CH⁻": "singlet"}, "in_ωB97M-V_eV": {"adiabatic ionisation energy, to O2CH⁺ (rearranged)": 7.45, "adiabatic electron affinity": 3.5}, "notes": ["O2CH⁺ has 1 stretched or broken C–H bond (1.91 Å) and 1 new O–H contact at a bonding distance (0.99 Å).", "In the search's def2-SVP, the lowest form with the neutral's bonds is a triplet 4.2 eV higher, which may not be a minimum."]}], "thresholds": [{"bond dissociation energy at 0 K": "HfCl3(O2CH) → HfCl3 + O2CH", "eV": {"ωB97M-V": 5.68, "PBE0-D3(BJ)": 5.41, "r²SCAN-D4": 5.32, "B2GP-PLYP-D3(BJ)": 5.84, "CCSD(T)": 5.79}, "agreement": "They agree on its sign, and span 0.52 eV (9% of ωB97M-V's).", "of_which_eV": {"zero-point": -0.17, "spin–orbit": 0.02}}, {"dissociative ionisation": "e⁻ + HfCl3(O2CH) → HfCl3⁺ + O2CH + 2 e⁻", "eV": {"ωB97M-V": 13.46, "PBE0-D3(BJ)": 13.16, "r²SCAN-D4": 13.1, "B2GP-PLYP-D3(BJ)": 13.59, "CCSD(T)": 13.59}, "agreement": "They agree on its sign, and span 0.49 eV (4% of ωB97M-V's).", "of_which_eV": {"zero-point": -0.16, "spin–orbit": 0.01}, "dissociation_energy_of_HfCl3(O2CH)⁺_into_these_in_ωB97M-V_eV": 2.86}, {"dissociative ionisation": "e⁻ + HfCl3(O2CH) → HfCl3 + O2CH⁺ (rearranged) + 2 e⁻", "eV": {"ωB97M-V": 13.13, "PBE0-D3(BJ)": 13.06, "r²SCAN-D4": 13.13, "B2GP-PLYP-D3(BJ)": 13.19, "CCSD(T)": 13.21}, "agreement": "They agree on its sign, and span 0.15 eV (1% of ωB97M-V's).", "of_which_eV": {"zero-point": -0.07, "spin–orbit": 0.02}, "dissociation_energy_of_HfCl3(O2CH)⁺_into_these_in_ωB97M-V_eV": 2.53}, {"dissociative attachment": "e⁻ + HfCl3(O2CH) → HfCl3⁻ + O2CH", "eV": {"ωB97M-V": 4.35, "PBE0-D3(BJ)": 4.21, "r²SCAN-D4": 4.22, "B2GP-PLYP-D3(BJ)": 4.51, "CCSD(T)": 4.34}, "agreement": "They agree on its sign, and span 0.30 eV (7% of ωB97M-V's).", "of_which_eV": {"zero-point": -0.19, "spin–orbit": 0.01}, "dissociation_energy_of_HfCl3(O2CH)⁻_into_these_in_ωB97M-V_eV": 5.38}, {"dissociative attachment": "e⁻ + HfCl3(O2CH) → HfCl3 + O2CH⁻", "eV": {"ωB97M-V": 2.19, "PBE0-D3(BJ)": 2.08, "r²SCAN-D4": 2.12, "B2GP-PLYP-D3(BJ)": 2.22, "CCSD(T)": 2.21}, "agreement": "They agree on its sign, and span 0.14 eV (6% of ωB97M-V's).", "of_which_eV": {"zero-point": -0.11, "spin–orbit": 0.02}, "dissociation_energy_of_HfCl3(O2CH)⁻_into_these_in_ωB97M-V_eV": 3.22}, {"ion pair": "e⁻ + HfCl3(O2CH) → HfCl3⁺ + O2CH⁻ + e⁻", "eV": {"ωB97M-V": 9.97, "PBE0-D3(BJ)": 9.83, "r²SCAN-D4": 9.9, "B2GP-PLYP-D3(BJ)": 9.98, "CCSD(T)": 10.01}, "agreement": "They agree on its sign, and span 0.18 eV (2% of ωB97M-V's).", "of_which_eV": {"zero-point": -0.1, "spin–orbit": 0.01}}]}], "notes": ["In ωB97M-V the lowest dissociative ionisation here is e⁻ + HfCl3(O2CH) → HfCl2(O2CH)⁺ + Cl + 2 e⁻, at 11.84 eV. It's the lowest in the other methods too.", "In ωB97M-V the lowest dissociative attachment here is e⁻ + HfCl3(O2CH) → HfCl2(O2CH) + Cl⁻, at 1.59 eV. It's the lowest in the other methods too."]}, "structures": [{"species": "HfCl3(O2CH)", "spin": "singlet", "in_ωB97X-D3(BJ)": {"parts": [{"part": "Hf", "count": 1, "Hirshfeld_charge_e": 0.71}, {"part": "Cl", "count": 2, "distances_Å": {"Hf–Cl": 2.322}, "Hirshfeld_charge_e": -0.17}, {"part": "Cl", "count": 1, "distances_Å": {"Hf–Cl": 2.333}, "Hirshfeld_charge_e": -0.2}, {"part": "O2CH", "count": 1, "distances_Å": {"Hf–O": [2.162, 2.235]}, "Hirshfeld_charge_e": -0.16}], "angles_degrees": {"Cl–Hf–Cl": [103, 114], "Cl–Hf–O": [90, 93, 94, 120, 149], "O–Hf–O": [59]}, "zero_point_energy_eV": 0.751, "harmonic_wavenumbers_cm⁻¹": "38 80 97 109 119 120 266 293 371 385 393 404 856 1101 1324 1428 1607 3129", "atoms_Å": "Hf 0.000 0.000 0.000; Cl -0.878 1.609 -1.425; Cl 0.586 0.827 2.089; Cl 2.059 -0.501 -0.977; O -2.018 -0.681 0.678; C -1.737 -1.849 0.314; O -0.592 -2.069 -0.201; H -2.452 -2.671 0.432"}}, {"species": "HfCl3(O2CH)⁺", "spin": "doublet", "⟨S²⟩_in_ωB97M-V": 0.76, "starts_relaxed": {"by the learned potential": 24, "by DFT": 9}, "in_ωB97X-D3(BJ)": {"parts": [{"part": "Hf", "count": 1, "Hirshfeld_charge_e": 0.86, "Hirshfeld_spin": 0.0}, {"part": "Cl", "count": 1, "distances_Å": {"Hf–Cl": 2.268}, "Hirshfeld_charge_e": -0.05, "Hirshfeld_spin": 0.0}, {"part": "Cl", "count": 2, "distances_Å": {"Hf–Cl": 2.425}, "Hirshfeld_charge_e": 0.09, "Hirshfeld_spin": 0.5}, {"part": "O2CH", "count": 1, "distances_Å": {"Hf–O": [2.11, 2.11]}, "Hirshfeld_charge_e": 0.0, "Hirshfeld_spin": 0.0}], "angles_degrees": {"Cl–Hf–Cl": [66, 114], "Cl–Hf–O": [98, 112, 134], "O–Hf–O": [62]}, "zero_point_energy_eV": 0.751, "harmonic_wavenumbers_cm⁻¹": "50 60 84 88 104 206 268 287 371 374 407 448 862 1100 1301 1406 1527 3172", "atoms_Å": "Hf 0.000 0.000 0.000; Cl -0.673 1.493 -1.569; Cl 1.131 1.010 1.892; Cl 2.395 -0.373 0.037; O -1.629 -0.826 1.056; C -1.528 -1.905 0.382; O -0.591 -1.968 -0.483; H -2.215 -2.741 0.539"}}, {"species": "HfCl3(O2CH)⁻", "spin": "doublet", "⟨S²⟩_in_ωB97M-V": 0.75, "starts_relaxed": {"by the learned potential": 24, "by DFT": 9}, "in_ωB97X-D3(BJ)": {"parts": [{"part": "Hf", "count": 1, "Hirshfeld_charge_e": 0.39, "Hirshfeld_spin": 0.89}, {"part": "Cl", "count": 2, "distances_Å": {"Hf–Cl": 2.44}, "Hirshfeld_charge_e": -0.34, "Hirshfeld_spin": 0.01}, {"part": "Cl", "count": 1, "distances_Å": {"Hf–Cl": 2.416}, "Hirshfeld_charge_e": -0.34, "Hirshfeld_spin": 0.02}, {"part": "O2CH", "count": 1, "distances_Å": {"Hf–O": [2.281, 2.294]}, "Hirshfeld_charge_e": -0.37, "Hirshfeld_spin": 0.06}], "angles_degrees": {"Cl–Hf–Cl": [93, 174], "Cl–Hf–O": [87, 88, 150, 153], "O–Hf–O": [57]}, "zero_point_energy_eV": 0.725, "harmonic_wavenumbers_cm⁻¹": "28 80 103 112 133 147 244 267 275 311 321 325 831 1084 1346 1435 1636 3021", "atoms_Å": "Hf 0.000 0.000 0.000; Cl -1.051 0.467 -2.153; Cl 0.813 -0.500 2.246; Cl 2.164 0.771 -0.748; O -2.066 0.326 0.942; C -2.341 -0.890 0.788; O -1.513 -1.685 0.270; H -3.325 -1.271 1.112"}}], "run_times": ["ωB97X-D3(BJ) relaxations of a neutral species, with its vibrations, and its single points in four functionals and with spin–orbit coupling, and its ions at that structure, its Hartree–Fock orbitals and its dipole in small fields, in PySCF, 2 runs (7 to 8 atoms): 1,278 to 1,279 s each on 8 vCPUs (AMD EPYC).", "CCSD(T) in a quadruple-zeta basis, in PySCF, 6 runs (8 atoms): 547 to 9,348 s each on 32 vCPUs (AMD EPYC).", "search over the ions' shapes, conformers and spins, with the learned potential OrbMol-v2, 4 runs (4 to 8 atoms): 16 to 37 s each on 4 vCPUs (AMD EPYC).", "ωB97X-D3(BJ) relaxations of a cation, with its vibrations, and its single points in four functionals and with spin–orbit coupling, in PySCF, 2 runs (7 to 8 atoms): 461 to 1,900 s each on 8 vCPUs (AMD EPYC).", "ωB97X-D3(BJ) relaxations of an anion, with its vibrations, and its single points in four functionals and with spin–orbit coupling, in PySCF, 2 runs (7 to 8 atoms): 1,362 to 1,933 s each on 8 vCPUs (AMD EPYC, Intel Xeon).", "ωB97X-D3(BJ) relaxations of a cation, with a single point in ωB97M-V, in PySCF (8 atoms): 375 s on 8 vCPUs (Intel Xeon).", "search over shapes, conformers and spins, with the learned potential OrbMol-v2 (7 atoms): 27 s on 4 vCPUs (Intel Xeon).", "CCSD(T) in a quadruple-zeta basis, in PySCF, 12 runs (4 to 7 atoms): 78 to 2,666 s each on 16 vCPUs (AMD EPYC, Intel Xeon).", "ωB97X-D3(BJ) relaxations of a neutral species, with its vibrations, and its single points in four functionals and with spin–orbit coupling, and its ions at that structure, its Hartree–Fock orbitals and its dipole in small fields, in PySCF, 3 runs (1 to 4 atoms): 20 to 545 s each on 4 vCPUs (AMD EPYC).", "CCSD(T) in a quadruple-zeta basis, in PySCF, 6 runs (1 to 4 atoms): 6 to 82 s each on 4 vCPUs (AMD EPYC).", "ωB97X-D3(BJ) relaxations of a cation, with its vibrations, and its single points in four functionals and with spin–orbit coupling, in PySCF, 3 runs (1 to 4 atoms): 14 to 374 s each on 4 vCPUs (AMD EPYC).", "ωB97X-D3(BJ) relaxations of an anion, with its vibrations, and its single points in four functionals and with spin–orbit coupling, in PySCF, 3 runs (1 to 4 atoms): 13 to 726 s each on 4 vCPUs (AMD EPYC)."]}